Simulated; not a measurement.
{"formula": "CsYCo2Br8", "space_group": "C2/m", "property": "relaxed structure and formation energy", "method": {"name": "r²SCAN+U+rVV10 (U = 2.3 eV on Co)", "program": "dft", "known_error": "On oxides and halides with a U in our tests, it missed measured formation enthalpies by 0.03 eV per atom and volumes by 2% on average. Its competing phases and elements may have used any of our builds. Put on one zero, their energies agreed within 0.13 meV per atom in nine of ten, but about one magnetic run in fifty ended in another state."}, "notes": ["A learned potential took the relaxation's first steps, and DFT finished it. No distortion of lower symmetry was looked for, except any that an order of spins or orbitals brings, so the crystal may be unstable against one.", "The hull is built from a list of measured and predicted phases of these elements, in the same method. Most of those were relaxed by a learned potential and then loosely by DFT, which in a few left the potential's cell as it was.", "The energies of the metals with a U, and of O₂, F₂ and Cl₂, each have a shift that is fitted to measured formation enthalpies.", "A label such as Br1 counts that element's sites, in the structure's order.", "Our list of phases has no other structure of this formula, so none was compared.", "In our tests on five chlorides and bromides, the gap in r²SCAN with a U was up to 1.5 eV too narrow.", "r²SCAN+U+rVV10 can choose the wrong magnetic order, or give one to a crystal that really has none."], "caution": "Some of these results are doubtful; see the notes after them.", "values": {"formation_energy_eV_per_atom": -1.345, "energy_above_hull_meV_per_atom": 78, "band_gap_eV": 2.74, "gap_is_direct": false, "least_direct_gap_eV": 2.78, "density_g_per_cm3": 3.96, "volume_Å3_per_atom": 34.21, "magnetic_order": "antiferromagnetic", "kind_of_order_is_decided_in_this_method": true, "net_moment_μB_per_formula_unit": 0.0, "dimensions_of_bonding": 3, "is_polar": false, "nearest_neighbours_Å": {"Co–Br": 2.35, "Y–Br": 2.77, "Cs–Br": 3.62}, "neighbours": {"Cs": "10 Br (4 at 3.62, 2 at 3.81 and 4 at 4.28 Å)", "Y": "6 Br (2 at 2.77 and 4 at 2.80 Å) [YBr₆ octahedron, angles 87 to 93°]", "Co": "4 Br (1 at 2.35, 1 at 2.44 and 2 at 2.46 Å) [CoBr₄ tetrahedron, angles 99 to 120°]", "Br1": "1 Co at 2.44 Å and 1 Y at 2.77 Å", "Br2": "1 Co at 2.35 Å and 3 Cs (1 at 3.81 and 2 at 4.28 Å)", "Br3": "1 Co at 2.46 Å, 1 Y at 2.80 Å and 1 Cs at 3.62 Å"}, "lowest_mixture_of_other_formulas": [{"formula": "CoBr2", "space_group": "P-3m1", "share_of_atoms": 0.5, "formation_energy_eV_per_atom": -0.679, "structure_is_from": "the Materials Project"}, {"formula": "Cs3Y2Br9", "space_group": "R-3c", "share_of_atoms": 0.292, "formation_energy_eV_per_atom": -2.172, "structure_is_from": "the Materials Project"}, {"formula": "CsY2Br7", "space_group": "Pnma", "share_of_atoms": 0.208, "formation_energy_eV_per_atom": -2.16, "structure_is_by_analogy": true}], "energy_above_that_mixture_meV_per_atom": 78}, "structure": {"cell": {"a": 10.993, "b": 7.597, "c": 10.036, "beta": 101.59}, "sites": [["Cs", "2a", 0, 0, 0], ["Y", "2c", 0, 0, 0.5], ["Co", "4i", 0.397, 0, 0.7105], ["Br", "4i", 0.2509, 0, 0.4929], ["Br", "4i", 0.3227, 0, 0.9143], ["Br", "8j", 0.041, 0.2535, 0.7072]], "relaxed_in": "r²SCAN+U+rVV10 (U = 2.3 eV on Co)", "before_relaxation": {"source": "a calculated one from the Alexandria database", "space_group": "C2/m", "cell": {"a": 11.334, "b": 7.709, "c": 10.603, "beta": 98.11}, "sites": [["Cs", "2a", 0, 0, 0], ["Y", "2c", 0, 0, 0.5], ["Co", "4i", 0.3872, 0, 0.7019], ["Br", "4i", 0.2481, 0, 0.5073], ["Br", "4i", 0.3158, 0, 0.8977], ["Br", "8j", 0.021, 0.2521, 0.6969]]}}, "notes_on_the_results": {"notes": ["The lowest orders that were compared lie within 1 meV per magnetic atom of each other, so in this method the crystal would order only below about 10 K, if at all, unless other pairs of spins couple more strongly.", "Through its 6 Br, Y shares corners with 6 Co. Through its 4 Br, Co shares corners with 3 Y. That count leaves out Cs.", "The formation energy is relative to bcc Cs, hcp Y (ferromagnetic in r²SCAN+rVV10, unlike the real metal; the moments lower that metal by about 40 meV per Y atom), Co's fitted energy and solid Br₂.", "Occupations of the d shells' natural orbitals, out of 1 for each spin, with U = 2.3 eV on Co: Co, majority 1.00 × 5 and minority 0.99 × 2, 0.13, 0.11, 0.10.", "The electrons with a U may settle in several states, and this is the lowest that a search found in this cell.", "The band gap is indirect, from a point near k = (0, 0.34, 0) to the zone-boundary point k = (1, 0, −0.5). The least direct gap lies at Γ. Here k is in the reciprocal axes of the conventional cell."]}, "run_times": {"relaxation_and_ground_state": ["The learned potential PET-OMat, first guess at the structure, which DFT may not use (12 atoms): 11 s on 4 vCPUs (Intel Xeon).", "r²SCAN+U+rVV10 single point, 11 runs (12 atoms): from 14 s (18 k-points, light settings) to 26 s (24 k-points, spin-polarised, light settings) on 4 vCPUs (Intel Xeon), summing to 3.9 min.", "r²SCAN+U+rVV10 single point, 19 runs (spin-polarised): from 7 s (24 atoms, 9 k-points, light settings) to 18 s (12 atoms, 96 k-points) on 16 vCPUs, summing to 3.9 min.", "r²SCAN+U+rVV10 search for the lowest filling of the orbitals, 2 runs (12 atoms, 9 k-points, spin-polarised, light settings): 43 s to 3.7 min each on 4 vCPUs (Intel Xeon).", "r²SCAN+U+rVV10 relaxation, 2 runs (12 atoms, 24 k-points, spin-polarised): 11 s (2 steps) and 23 s (8 steps) on 16 vCPUs (Intel Xeon).", "r²SCAN+U+rVV10 single point with band energies, 2 runs (12 atoms, 96 k-points, spin-polarised): 22 s (bands at 24 k-points) and 51 s (bands at 43 k-points) on 16 vCPUs (Intel Xeon).", "Together these used 2.1 vCPU-hours."]}}